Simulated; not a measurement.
{"material": "amorphous SiO₂/largely crystalline HfO₂ with an oxide layer of 50% Ga and 50% Sn", "family": "dipole layers between amorphous silica and largely crystalline hafnia", "design": {"dopant": "Sn", "codopant": "Ga", "share": 50}, "added_cations_1e14_per_cm2": {"Ga": 3.63, "Sn": 3.63}, "method": "Learned potentials made this structure. NEP89 quenched the two films, and PET-MAD relaxed them, and then, with every mass set to 25 u, melted the middle of the stack at 5000 K, held it at 3200 K for 4.5 ps, cooled it to 1400 K in 9 ps and then to 100 K, and relaxed it. r²SCAN at 500 eV (PAW, Γ point, dipole correction) then relaxed it for up to 12 steps, towards 0.12 eV/Å. Atoms tagged 0 stayed where the potentials put them, and those tagged 2 moved as one body. The undoped stacks' and crystalline oxides' values were calculated beforehand in the DFT code, with the same PAW files. A threshold shift is the vacuum step of a blank, which is the same stack with a layer of HfO₂, less this stack's.", "check_against_measurements": "This method missed its check: for six elements, differences between mean shifts were 0.32 V off, where 0.25 was allowed and predicting no change gives 0.44. That supports a large change's direction, and not its size. The other quantities are unchecked. No measured shift was compared for Ga. No measured shift was compared for Sn.", "limits": "There is no silicon channel, gate metal or fixed charge, and the layer was put at the interface by hand. The potentials have no explicit long-range electrostatics. PET-MAD's energies favour large dipoles more than r²SCAN's do, so it probably exaggerates differences between layers. The slab's free faces can set its gap. The melt's height is fixed by an assumed volume for each oxide, which the added thickness mostly repeats.", "note": "This is one small glass. Its step scatters from glass to glass by 0.6 to 1.2 V, depending on the layer, so only the mean of many is a prediction. A state's shares are as the DFT code divides it among the atoms, and another division would give other shares.", "zero_of_the_shifts": "The blank only adds HfO₂ to HfO₂, which should shift nothing, yet its vacuum step lies 0.26 ± 0.05 V from that of the stack with no layer, for an unknown cause. So the zero of these shifts is unsure by about that much, and those from the blank were mostly more negative than the measured ones.", "threshold_shift_of_all_cells_V": {"mean": 0.035, "standard_error": 0.071, "cells": 122, "mean_from_the_stack_with_no_layer": 0.296}, "r2SCAN": {"vacuum_step_hafnia_less_silica_eV": -1.49, "slab_gap_eV": 2.996, "highest_filled_state_shares": {"O": 0.95, "Si": 0.0, "Hf": 0.05, "Ga": 0.0, "Sn": 0.0}, "lowest_empty_state_shares": {"O": 0.57, "Si": 0.02, "Hf": 0.04, "Ga": 0.04, "Sn": 0.33}, "threshold_shift_V": 0.388, "largest_force_left_eV_per_angstrom": 0.076, "dopants": {"Ga": {"effective_coordination_number": 4.06, "oxygen_bond_angstrom": 1.881, "share_of_its_oxygens_on_Si": 0.33, "share_of_its_oxygens_on_Hf": 0.8}, "Sn": {"effective_coordination_number": 4.83, "oxygen_bond_angstrom": 2.019, "share_of_its_oxygens_on_Si": 0.17, "share_of_its_oxygens_on_Hf": 0.83}}, "Si_O_Si_bridges": 42, "oxygens_on_one_Si": 12, "O_O_bonds": 0}, "structure_from_the_learned_potentials": {"cell_angstrom": [10.5, 10.5, 29.0], "elements": "O Si O Si O O Si Si O Si O Si O O O O Si O O O O Si Si O O O Si O O O O O Si O O O O Si O O O O Si O O Si Si Si O O O Si O O Si O O O O O O Si Si O O O O O Si Si Si Si O O O O O Hf O Hf O Hf O O O O Hf O O O Hf O O O Hf Hf O O O O O Hf O O O Hf O O O O O Hf Hf Hf Hf Hf Hf O O Hf O O O O Hf Hf O Hf O O Hf O Hf O O O O Hf Hf Hf O O O O O O Ga O Ga Sn O O O O O O O Sn O Sn Sn O Ga Ga O O", "tags": "1100011110000011101010000110011010101000100101000000110010011111111111001212111211112212122112111112212212221221121221222122121222221111221212111111111111111111111111", "positions_angstrom": [[3.503, 1.524, 12.357], [7.096, 2.809, 11.114], [5.775, 4.204, 5.528], [0.482, 7.724, 6.172], [7.397, 4.171, 7.538], [3.317, 4.048, 9.981], [7.68, 10.29, 11.481], [3.663, 1.654, 13.953], [8.215, 4.017, 11.202], [7.151, 4.893, 6.091], [1.87, 5.605, 8.407], [2.647, 4.184, 8.417], [4.549, 8.046, 6.429], [10.038, 4.964, 7.403], [6.926, 2.508, 9.562], [9.672, 6.602, 14.556], [5.787, 6.947, 9.868], [0.224, 9.252, 5.627], [7.251, 7.703, 9.842], [6.677, 8.81, 7.542], [6.993, 9.502, 12.792], [1.114, 0.074, 6.08], [10.056, 5.0, 5.772], [2.691, 8.866, 8.333], [0.391, 0.531, 7.448], [3.899, 4.998, 12.404], [4.525, 4.65, 13.859], [0.072, 7.45, 7.747], [1.223, 1.496, 5.299], [10.029, 5.86, 9.91], [1.765, 1.454, 10.373], [8.544, 4.627, 5.267], [3.155, 8.703, 9.874], [0.797, 4.043, 5.291], [3.658, 3.265, 14.257], [3.434, 2.932, 5.583], [9.105, 9.492, 11.339], [5.918, 7.465, 7.061], [4.088, 4.281, 7.682], [10.306, 6.548, 5.289], [5.047, 1.008, 14.411], [8.363, 1.619, 7.633], [0.286, 5.98, 8.428], [0.174, 3.48, 10.346], [2.669, 10.062, 6.133], [0.37, 5.899, 13.605], [9.507, 0.617, 8.255], [7.537, 9.067, 8.888], [5.611, 6.534, 8.353], [2.092, 7.518, 6.12], [8.942, 9.605, 8.36], [4.738, 3.371, 6.486], [10.49, 1.756, 12.358], [9.779, 1.132, 9.772], [7.131, 2.637, 8.023], [1.788, 3.089, 7.545], [10.21, 4.952, 12.487], [5.706, 2.26, 7.256], [6.842, 6.506, 6.124], [1.258, 5.332, 14.837], [7.56, 1.407, 11.833], [0.269, 1.927, 10.783], [4.549, 4.418, 11.021], [5.56, 3.21, 11.498], [4.059, 5.535, 15.122], [5.663, 5.556, 10.643], [6.989, 10.166, 9.989], [3.606, 10.138, 10.504], [2.667, 0.585, 11.376], [9.724, 4.617, 10.98], [1.808, 2.898, 5.907], [3.081, 8.616, 6.767], [5.627, 5.93, 19.968], [2.003, 9.024, 23.728], [9.039, 8.153, 20.107], [5.503, 9.021, 23.724], [9.569, 8.589, 16.349], [0.384, 1.221, 19.503], [10.037, 1.161, 15.338], [3.754, 2.624, 23.291], [3.84, 2.547, 16.694], [0.409, 6.835, 16.401], [7.005, 9.503, 18.102], [9.068, 5.322, 20.021], [3.756, 4.093, 21.9], [7.255, 4.092, 21.909], [0.522, 8.077, 20.088], [2.012, 6.58, 23.673], [8.52, 1.328, 17.531], [0.253, 4.096, 21.912], [7.252, 2.619, 23.295], [0.974, 7.133, 12.805], [5.375, 10.319, 20.027], [9.002, 6.58, 23.68], [3.801, 6.307, 19.23], [9.622, 2.953, 16.531], [1.546, 10.022, 20.153], [4.631, 7.533, 17.624], [0.186, 7.101, 18.442], [2.007, 3.772, 23.72], [7.257, 1.367, 21.709], [3.496, 10.033, 19.331], [3.761, 6.622, 21.714], [0.246, 1.37, 21.714], [0.526, 0.301, 17.676], [5.506, 5.211, 22.197], [0.251, 9.342, 21.915], [7.256, 6.62, 21.718], [10.474, 3.032, 18.861], [3.752, 9.342, 21.908], [9.001, 3.771, 23.728], [2.74, 4.403, 16.166], [2.259, 1.225, 16.886], [3.754, 7.873, 23.301], [0.41, 8.724, 11.828], [0.253, 7.875, 23.308], [9.003, 5.212, 22.204], [2.775, 8.078, 19.442], [5.504, 1.328, 23.66], [7.253, 7.872, 23.305], [3.752, 1.367, 21.709], [9.11, 0.358, 20.039], [7.255, 9.339, 21.91], [5.505, 6.578, 23.674], [7.706, 6.728, 19.652], [0.252, 2.624, 23.299], [1.96, 5.41, 20.052], [5.504, 10.456, 22.191], [0.255, 6.622, 21.723], [9.001, 9.023, 23.733], [2.002, 10.459, 22.197], [5.501, 3.77, 23.721], [7.234, 0.598, 19.226], [5.002, 8.71, 15.261], [1.841, 5.62, 17.433], [7.065, 3.907, 16.708], [2.001, 1.332, 23.665], [9.002, 10.459, 22.198], [6.444, 8.145, 16.802], [2.006, 5.212, 22.198], [8.961, 3.762, 14.864], [8.999, 1.329, 23.672], [1.668, 10.212, 12.357], [4.101, 4.757, 17.886], [2.508, 1.389, 18.911], [6.178, 2.231, 18.974], [5.952, 9.98, 14.275], [7.221, 7.044, 15.052], [0.484, 0.716, 13.794], [0.32, 5.004, 18.885], [3.461, 10.061, 17.318], [2.322, 1.003, 14.695], [9.828, 4.966, 17.091], [7.421, 9.715, 15.435], [10.195, 9.441, 13.711], [4.473, 7.83, 10.219], [7.366, 6.689, 17.735], [8.665, 8.442, 14.495], [1.225, 2.964, 16.445], [7.533, 5.058, 15.143], [5.44, 3.346, 17.626], [1.884, 7.994, 15.942], [3.544, 8.424, 16.345], [9.429, 10.429, 16.658], [1.759, 8.23, 10.493], [6.129, 4.499, 13.872]]}, "structure_after_r2SCAN": {"cell_angstrom": [10.5, 10.5, 29.0], "elements": "O Si O Si O O Si Si O Si O Si O O O O Si O O O O Si Si O O O Si O O O O O Si O O O O Si O O O O Si O O Si Si Si O O O Si O O Si O O O O O O Si Si O O O O O Si Si Si Si O O O O O Hf O Hf O Hf O O O O Hf O O O Hf O O O Hf Hf O O O O O Hf O O O Hf O O O O O Hf Hf Hf Hf Hf Hf O O Hf O O O O Hf Hf O Hf O O Hf O Hf O O O O Hf Hf Hf O O O O O O Ga O Ga Sn O O O O O O O Sn O Sn Sn O Ga Ga O O", "tags": "1100011110000011101010000110011010101000100101000000110010011111111111001212111211112212122112111112212212221221121221222122121222221111221212111111111111111111111111", "positions_angstrom": [[3.403, 1.719, 12.369], [7.029, 2.88, 11.097], [5.775, 4.204, 5.528], [0.482, 7.724, 6.172], [7.397, 4.171, 7.538], [3.293, 4.045, 9.972], [7.605, 10.368, 11.468], [3.479, 1.928, 13.967], [8.151, 4.077, 11.155], [7.151, 4.893, 6.091], [1.87, 5.605, 8.407], [2.647, 4.184, 8.417], [4.549, 8.046, 6.429], [10.038, 4.964, 7.403], [6.868, 2.524, 9.557], [9.397, 6.925, 14.445], [5.738, 7.001, 9.861], [0.224, 9.252, 5.627], [7.222, 7.727, 9.855], [6.677, 8.81, 7.542], [6.913, 9.664, 12.863], [1.114, 0.074, 6.08], [10.056, 5.0, 5.772], [2.691, 8.866, 8.333], [0.391, 0.531, 7.448], [3.732, 5.126, 12.324], [4.264, 4.928, 13.841], [0.072, 7.45, 7.747], [1.223, 1.496, 5.299], [9.989, 5.906, 9.88], [1.713, 1.517, 10.377], [8.544, 4.627, 5.267], [3.127, 8.816, 9.89], [0.797, 4.043, 5.291], [3.435, 3.532, 14.252], [3.434, 2.932, 5.583], [8.995, 9.523, 11.37], [5.918, 7.465, 7.061], [4.088, 4.281, 7.682], [10.306, 6.548, 5.289], [4.879, 1.334, 14.464], [8.363, 1.619, 7.633], [0.286, 5.98, 8.428], [0.128, 3.56, 10.365], [2.669, 10.062, 6.133], [0.109, 6.132, 13.591], [9.507, 0.617, 8.255], [7.537, 9.067, 8.888], [5.611, 6.534, 8.353], [2.092, 7.518, 6.12], [8.942, 9.605, 8.36], [4.738, 3.371, 6.486], [10.391, 1.854, 12.329], [9.755, 1.16, 9.768], [7.131, 2.637, 8.023], [1.788, 3.089, 7.545], [10.052, 5.12, 12.477], [5.706, 2.26, 7.256], [6.842, 6.506, 6.124], [0.934, 5.617, 14.878], [7.482, 1.476, 11.823], [0.219, 2.001, 10.766], [4.482, 4.487, 11.026], [5.513, 3.302, 11.522], [3.711, 5.85, 15.04], [5.59, 5.632, 10.664], [6.954, 10.191, 9.969], [3.586, 10.251, 10.538], [2.629, 0.696, 11.41], [9.654, 4.698, 10.965], [1.808, 2.898, 5.907], [3.081, 8.616, 6.767], [5.268, 6.325, 19.961], [1.653, 9.441, 23.718], [8.705, 8.551, 20.095], [5.153, 9.439, 23.714], [9.301, 8.919, 16.294], [0.039, 1.614, 19.492], [9.801, 1.471, 15.317], [3.404, 3.042, 23.28], [3.525, 2.901, 16.718], [0.115, 7.203, 16.362], [6.714, 9.824, 18.13], [8.718, 5.734, 20.001], [3.406, 4.511, 21.89], [6.905, 4.51, 21.899], [0.168, 8.482, 20.066], [1.662, 6.998, 23.663], [8.171, 1.679, 17.479], [-0.097, 4.514, 21.902], [6.902, 3.037, 23.285], [0.836, 7.304, 12.799], [5.041, 10.721, 20.009], [8.652, 6.997, 23.67], [3.447, 6.711, 19.207], [9.344, 3.283, 16.522], [1.195, 10.43, 20.143], [4.333, 7.899, 17.611], [-0.136, 7.502, 18.408], [1.657, 4.19, 23.71], [6.907, 1.785, 21.699], [3.153, 10.434, 19.345], [3.411, 7.039, 21.704], [-0.104, 1.788, 21.704], [0.168, 0.686, 17.677], [5.156, 5.628, 22.187], [-0.099, 9.76, 21.905], [6.906, 7.038, 21.708], [10.125, 3.424, 18.812], [3.402, 9.759, 21.898], [8.651, 4.188, 23.718], [2.432, 4.762, 16.172], [1.936, 1.582, 16.884], [3.404, 8.29, 23.291], [0.365, 8.918, 11.868], [-0.097, 8.293, 23.298], [8.653, 5.629, 22.194], [2.445, 8.487, 19.423], [5.154, 1.745, 23.65], [6.903, 8.29, 23.294], [3.402, 1.784, 21.699], [8.766, 0.762, 20.03], [6.905, 9.757, 21.9], [5.155, 6.995, 23.664], [7.349, 7.139, 19.646], [-0.098, 3.041, 23.288], [1.6, 5.816, 20.037], [5.154, 10.873, 22.181], [-0.095, 7.04, 21.713], [8.651, 9.44, 23.722], [1.652, 10.876, 22.187], [5.151, 4.187, 23.711], [6.913, 0.97, 19.198], [4.75, 9.081, 15.264], [1.53, 5.994, 17.433], [6.697, 4.301, 16.728], [1.651, 1.749, 23.655], [8.652, 10.877, 22.188], [6.172, 8.496, 16.794], [1.656, 5.63, 22.188], [8.637, 4.101, 14.885], [8.649, 1.746, 23.661], [1.663, 10.345, 12.428], [3.775, 5.137, 17.889], [2.169, 1.777, 18.897], [5.878, 2.625, 18.988], [5.77, 10.306, 14.294], [6.97, 7.404, 15.063], [0.32, 0.931, 13.841], [-0.034, 5.408, 18.859], [3.138, 10.424, 17.326], [2.122, 1.293, 14.707], [9.51, 5.337, 17.053], [7.22, 10.068, 15.455], [10.054, 9.692, 13.721], [4.451, 7.929, 10.2], [7.041, 7.02, 17.732], [8.414, 8.777, 14.415], [0.927, 3.312, 16.418], [7.236, 5.419, 15.187], [5.103, 3.724, 17.657], [1.619, 8.333, 15.917], [3.267, 8.806, 16.333], [9.084, 10.769, 16.612], [1.714, 8.413, 10.529], [5.871, 4.872, 13.882]]}, "run_times": ["melt and quench of 2 cells with the learned potential PET-MAD, 64 runs (166 atoms): 2,485 to 5,979 s each on 4 vCPUs (AMD EPYC, Intel Xeon).", "r²SCAN relaxation, 128 runs (166 atoms): 150 to 1,558 s each on 16 vCPUs (AMD EPYC, Intel Xeon).", "HSE06 single point, 4 runs (166 atoms): 434 to 637 s each on 16 vCPUs (AMD EPYC)."]}